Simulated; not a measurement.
{"step": "Ru(C6H6)(chd)* → Ru(C6H6)* + chd*", "abbreviations": {"chd": "1,3-cyclohexadiene, C6H8", "C6H6": "benzene, C6H6"}, "face": "RuAl(100)", "about": "Part of a network of reactions for the thermal atomic layer deposition of RuAl on itself. The slab was cut from the crystal at rev-vdW-DF2's lattice (a = 2.993 Å), and is 8.8 Å thick, with its lowest 57% of atoms held and Al outermost. In rev-vdW-DF2 it had the lowest surface energy of 8 endings of 5 low-index faces that aren't polar, each in its smallest cell, at chemical potentials midway between those of the film's equilibria with its two neighbouring solids. In rev-vdW-DF2's tests of this slab with Cl, CO and an adatom, a finer k-mesh than the energies' moved an energy of adsorption by up to 0.02 eV (0.9%), a wider cell (where the site was the same) by 0.02 eV (0.9%), and more held layers by 0.02 eV (1.2%), where the percentages are of those energies' mean size.", "method": "Plane-wave PAW DFT in our DFT code. rev-vdW-DF2 made the structures and vibrations, from starts that learned potentials proposed, and r²SCAN+rVV10, optB88-vdW and RPBE are single points on those structures. optB88-vdW is close kin to rev-vdW-DF2, so their agreement shows little, and RPBE has no dispersion, so it binds large fragments too weakly. A star marks what is adsorbed. Each fragment is alone in its cell on a clean face, where a film that grows is crowded and rough. Energies are electronic, with no zero-point energy unless they say so. The slab is Al72Ru54, with its lowest 72 atoms held, in a cell of 1.61 nm² by 30 Å, with a dipole correction. Its k-mesh is 2×2 shifted for structures and 3×3 for energies, which are extrapolated from a Gaussian smearing of 0.2 eV. Each energy had a search for lower electronic states. rev-vdW-DF2's also tested for a magnet, and the other methods have spin only where it found one. Wavenumbers are with the slab held still, so by the reduced mass the stretch of a bond to one of its atoms is too low, by up to about half where that atom is much the lighter. Reactants and products are each at their lowest found, and apart, from runs that aren't among those timed here. For a metal complex that any cycle doses, a whole silane, H2, O2, O3 and N2O, that is only among the forms in which it lands from the gas. Free molecules and solids were relaxed in rev-vdW-DF2 too, in cells and meshes of their own, and each method has one cutoff for them and the slab. Atoms count as bonded within 1.22 times the sum of their covalent radii plus 0.1 Å, and hollows of different stacking aren't told apart.", "search": "The learned potential PET-MAD began 64 scans, and refined the lowest. Another learned potential climbed from 32 copies of the lowest tops. DFT tried 2 of the lowest paths, and a lower one may exist. Moves between sites and conformers are taken to be faster than the step. One calculator jumped between all these structures, which is the likely cause of any warning on its trajectory's energy.", "known_errors": ["Against 15 barriers of small molecules on Ru, Rh, Ir and NiAl, derived from measurements (three are those of functionals that match molecular beams, one of them RPBE), the mean absolute error was 0.41 eV (46% of the mean size) in rev-vdW-DF2, 0.50 (55%) in r²SCAN+rVV10, 0.35 (39%) in optB88-vdW and 0.16 (18%) in RPBE. On average rev-vdW-DF2 put the 7 from the gas 0.56 eV (77%) too low, the 5 splittings on the surface 0.29 eV (31%) too low and the 3 recombinations 0.28 eV (22%) too high. In rev-vdW-DF2, 29 differences between them of over 0.2 eV (0.87 on average) were 58% off, and 86% had the right sign. So rev-vdW-DF2 missed our pass mark (0.2 eV and 25%, with differences under 50% off and 85% right in sign). RPBE met it. Trends between faces are barely tested. No measured case had a halogen, a precursor or a large ligand, or was on Mo or a silicide.", "In all 26 whole reactions that were checked against tabulated enthalpies (of metal halides, carbonyls and RuO₄), all four methods put the way from the gaseous precursor to the film too far uphill, by a mean 1.6 to 1.9 eV a molecule (47% to 57% of the mean size). Their spread doesn't show this error, and how it's shared among the steps is unknown.", "A random 162 steps were searched again on PET-MAD alone, about three times as hard and from another seed. In rev-vdW-DF2 its top was over 0.1 eV lower (about 14% of a typical barrier) in 24, and that much higher in 11. Only 10 of the lower ones were converged saddles that lead to the products, and those were at most 0.5 eV lower.", "As a test of the program alone, VASP made r²SCAN+rVV10 single points on the same structures for 1099 steps of smaller fragments without spin. Its barriers differed from our DFT code's by a mean 0.004 eV (0.6% of their mean size), and by at most 0.03."], "outcome": "On the lowest proposed path DFT found no saddle, and its products relaxed straight back to the reactants. The path may rise further, so the barrier is a lower bound for it. The top is no stationary point: DFT relaxed it with its reacting coordinates held where PET-MAD's path was highest, and with springs on any other bond within the adsorbate that was about to part.", "reaction_energy_eV": {"rev-vdW-DF2": -2.74, "r²SCAN+rVV10": -2.52, "optB88-vdW": -2.81, "RPBE": -2.19, "range": "0.62 eV, 24% of their mean size (0.29 eV without RPBE)", "signs": "agree"}, "in_rev-vdW-DF2": {"apart": {"Ru(C6H6)(chd)*": "no bond to the slab", "Ru(C6H6)*": "Ru to 4 Al and 1 Ru", "chd*": "C to 1 Al (×3)"}, "along_the_path": {"before": {"eV_against_the_top_on_the_structures_mesh": -1.25, "parting_Ru1–C14_Å": 2.03, "bonded": "C to 1 Al (×4)"}, "top": {"eV_against_the_top_on_the_structures_mesh": 0.0, "parting_Ru1–C14_Å": 3.59, "bonded": "C to 1 Al (×4)"}}, "at_the_top": {"bonds_to_the_slab_Å": {"C6–Al(s)": [2.16], "C16–Al(s)": [2.07], "C22–Al(s)": [2.45], "C26–Al(s)": [2.07]}, "own_bonds_Å": {"C2–C4": 1.41, "C4–C6": 1.44, "C6–C8": 1.53, "C8–C11": 1.54, "C2–C14": 1.38, "C11–C14": 1.5, "Ru1–C18": 2.08, "C16–C18": 1.48, "Ru1–C20": 2.02, "C18–C20": 1.47, "Ru1–C22": 2.1, "C20–C22": 1.47, "Ru1–C24": 2.12, "C22–C24": 1.47, "C16–C26": 1.55, "C24–C26": 1.49}, "bader_charge_e": -2.2, "bader_charges_e": {"Ru1": 0.3, "C2": -0.03, "C4": -0.09, "C6": -0.47, "C8": 0.05, "C11": 0.05, "C14": -0.07, "C16": -0.53, "C18": -0.11, "C20": -0.29, "C22": -0.35, "C24": -0.07, "C26": -0.53}, "work_function_eV": {"clean": 3.39, "with_it": 3.37}, "moment_of_the_cell_μB": 0.66, "largest_move_of_a_slab_atom_Å": 0.26, "wavenumbers_cm-1": "34i 43 47 50 88 105 118 131 137 154 166 188 252 319 388 402 416 467 484 492 496 524 549 554 576 625 704 709 732 755 765 790 796 833 852 855 896 901 908 919 946 951 969 985 1000 1015 1038 1059 1097 1102 1117 1159 1185 1205 1252 1262 1285 1287 1311 1314 1332 1347 1360 1404 1409 1427 1490 2803 2855 2883 2906 2922 2939 2952 2973 2986 2999 3010 3043 3049 3070"}}, "notes": ["Ru(C6H6)(chd)* is taken as it lands from the gas, with no full bond from its Ru to the slab. A form with one may be much lower, and may be the one in which it lands on another face.", "Whatever has over nine atoms other than H is in a wider cell than the rest. Each energy is taken against its own cell's clean slab.", "In RPBE the reactant lies above the free molecule at this structure, so that method's rates here mean little."], "run_times": ["a search for a fragment's poses with the learned potential PET-MAD (153 atoms): 1,210 s on 16 vCPUs (AMD EPYC).", "a search for a step's saddles with the learned potential PET-MAD (153 atoms): 7,518 s on 16 vCPUs (AMD EPYC).", "rev-vdW-DF2 search for a saddle and its ends in our DFT code, with the learned potential PET-MAD choosing the steps (153 atoms): 4,481 s on 16 vCPUs (AMD EPYC).", "rev-vdW-DF2 relaxation of a slab in our DFT code (126 atoms): 84 s on 16 vCPUs (AMD EPYC).", "rev-vdW-DF2 single point on a slab in our DFT code, with a search for lower electronic states, 3 runs (126 to 153 atoms): 59 to 1,515 s each on 16 vCPUs (AMD EPYC).", "r²SCAN+rVV10 single point on a slab in our DFT code, with a search for lower electronic states (126 atoms): 273 s on 16 vCPUs (AMD EPYC).", "optB88-vdW single point on a slab in our DFT code, with a search for lower electronic states (126 atoms): 100 s on 16 vCPUs (AMD EPYC).", "RPBE single point on a slab in our DFT code, with a search for lower electronic states (126 atoms): 68 s on 16 vCPUs (AMD EPYC).", "searches for saddles and their ends with a learned potential, and not DFT (153 atoms): 13 s on one shared H100.", "r²SCAN+rVV10 single point on a slab in our DFT code, with a search for lower electronic states (153 atoms): 634 s on 32 vCPUs (Intel Xeon).", "optB88-vdW single point on a slab in our DFT code, with a search for lower electronic states (153 atoms): 354 s on 32 vCPUs (Intel Xeon).", "RPBE single point on a slab in our DFT code, with a search for lower electronic states (153 atoms): 321 s on 32 vCPUs (Intel Xeon).", "rev-vdW-DF2 force constants of an adsorbate by finite differences in our DFT code, 5 runs (153 atoms): 1,204 to 1,504 s each on 16 vCPUs (AMD EPYC)."]}